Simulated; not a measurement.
{"material": "amorphous Al₆₁La₂₇Nb₁₂ oxide", "nominal_atomic_percent": {"Al": 23.28, "La": 10.31, "Nb": 4.58, "O": 61.83}, "how_its_cells_were_made": "The learned potential PET-MAD-S 1.6 cooled 6 melts of about 100 atoms (starting temperature 3300 to 3900 K) at 73 to 86 K/ps, with its pressure corrected to DFT's, to 45% of their starting temperature, and then to 300 K in a few ps. VASP, in r²SCAN+rVV10 without spin, then relaxed each glass's atoms and volume at 0 K. Springs kept the hot anions from pairing. So fast a quench leaves more disorder than a real glass has, and the composition may really crystallise or unmix.", "cell": "Number 4 of 6. One cell's values scatter about the glass's.", "atoms_in_the_cell": {"Al": 24, "La": 10, "Nb": 4, "O": 61}, "structure": {"method": "A learned potential's quench, last relaxed in r²SCAN+rVV10 by our DFT code.", "cubic_cell_side_angstrom": 10.619, "positions_angstrom": {"Al": [[2.49, 3.89, 0.96], [1.09, 7.1, 9.85], [0.66, 5.19, 7.58], [4.27, 1.93, 0.02], [2.36, 2.88, 5.15], [6.64, 9.71, 7.58], [9.18, 6.13, 4.64], [1.33, 10.09, 9.35], [6.31, 7.2, 6.57], [3.43, 5.74, 2.48], [4.17, 6.71, 0.03], [0.73, 0.58, 6.65], [0.17, 4.33, 2.96], [6.38, 4.58, 0.11], [5.05, 4.5, 5.36], [1.79, 5.51, 4.95], [8.83, 1.2, 7.09], [9.91, 3.47, 5.91], [4.49, 7.18, 4.41], [7.65, 4.83, 6.75], [6.67, 5.88, 3.24], [6.67, 7.41, 9.32], [4.58, 9.82, 9.6], [6.13, 1.26, 5.2]], "La": [[7.96, 9.27, 3.89], [4.96, 9.27, 2.05], [9.49, 7.97, 7.34], [3.06, 7.9, 7.32], [1.81, 0.84, 1.91], [8.65, 10.16, 0.11], [6.27, 2.29, 2.43], [0.86, 8.31, 3.34], [9.61, 3.28, 10.05], [6.32, 2.43, 8.3]], "Nb": [[2.06, 2.77, 8.39], [9.43, 1.77, 3.33], [3.49, 10.58, 4.98], [9.31, 6.7, 1.29]], "O": [[0.58, 7.16, 0.91], [7.16, 0.64, 6.61], [4.86, 6.4, 5.96], [7.1, 10.18, 1.72], [7.63, 4.14, 9.57], [0.57, 10.41, 0.27], [9.89, 4.85, 1.43], [7.42, 6.41, 7.73], [2.72, 1.55, 4.09], [8.38, 6.41, 3.0], [9.41, 8.5, 2.04], [4.17, 0.24, 0.41], [9.3, 3.66, 4.06], [5.94, 4.24, 6.9], [9.52, 5.31, 6.3], [5.71, 2.94, 4.62], [8.62, 1.91, 1.62], [8.58, 1.39, 8.9], [2.77, 6.7, 4.01], [5.47, 8.19, 7.88], [3.0, 9.71, 8.89], [0.1, 3.49, 7.73], [0.67, 8.53, 8.86], [2.76, 9.75, 3.15], [10.15, 1.68, 5.76], [8.3, 3.1, 6.75], [7.76, 8.91, 8.81], [7.33, 5.74, 5.1], [0.92, 3.89, 5.06], [0.98, 0.95, 8.45], [4.61, 0.85, 6.17], [3.78, 2.24, 9.01], [9.6, 7.88, 4.94], [1.86, 9.97, 5.95], [0.22, 5.93, 3.85], [1.96, 4.66, 2.46], [3.45, 2.5, 1.43], [4.91, 5.41, 3.6], [7.74, 1.22, 4.14], [5.77, 2.82, 0.1], [2.8, 6.94, 9.55], [0.04, 5.96, 9.01], [6.7, 4.72, 1.84], [5.79, 0.11, 8.78], [10.27, 0.09, 3.35], [0.43, 2.6, 2.54], [2.11, 1.96, 6.6], [5.68, 5.99, 9.95], [1.48, 3.17, 10.31], [7.17, 8.67, 6.11], [3.28, 4.34, 5.28], [3.76, 7.29, 1.7], [2.36, 4.51, 7.96], [6.02, 7.62, 3.49], [4.14, 8.76, 5.19], [8.08, 7.08, 10.6], [5.33, 0.28, 3.85], [1.35, 6.4, 6.44], [5.25, 8.36, 10.39], [9.81, 10.26, 7.03], [3.77, 5.04, 0.77]]}}, "density": {"method": "The volume that VASP's r²SCAN+rVV10 gave after the learned potential's quench.", "known_error": "It was 4% from the measured density (root mean square) in 45 oxide glasses and dense films.", "g_per_cm3": 4.69}, "thermal_conductivity": {"method": "Calculated by the harmonic theory of Allen and Feldman, in r²SCAN+rVV10 without spin, by our plane-wave PAW DFT code. That relaxed the cell's atoms again at its volume, to 0.003 eV/Å, and found its force constants by perturbation theory, at 500 eV and Γ. They were interpolated to 4×4×4 wavevectors, with the long-ranged forces of the Born charges. A mode's diffusivity sums its couplings to the others by the heat flux, and we gave that sum's delta function a Gaussian's standard deviation of 1.3 meV, which is four spacings of the lower half of the modes. The modes have Bose–Einstein statistics, and the structure is frozen at every temperature. Anharmonicity, the long free paths of sound waves, any electrons' heat and a film's interfaces are left out.", "known_error": "It usually reads low, and it failed its check on films. For about 55 bulk oxide glasses at room temperature, it gave a median 0.8 of the measured value, and 0.65 to 1.1 for eight in ten. About a quarter of those were measured as diffusivities, which we multiplied by our own heat capacities. For 19 oxide and nitride films the median was 0.8 too, but that range was 0.5 to 1.6, and it predicted the changes between one laboratory's films no better than assuming none. In–Zn and In–Ga–Zn oxides read 0.45 to 0.75, and no oxide of Hf or Zr could be checked. Other temperatures are nearly unchecked, and the cold values can be much lower still, as Si₃N₄'s was at 100 K.", "at_300_k_w_per_m_k": 0.997, "along_x_y_and_z_at_300_k_w_per_m_k": [1.07, 0.998, 0.923], "by_temperature_w_per_m_k": {"100 K": 0.402, "150 K": 0.613, "200 K": 0.779, "250 K": 0.905, "300 K": 0.997, "400 K": 1.12, "500 K": 1.18, "600 K": 1.23}}, "dielectric_response": {"method": "Perturbation theory in r²SCAN+rVV10 by our DFT code, on a shifted 2×2×2 mesh, with the ions' part from the harmonic modes at Γ. One soft mode can dominate that part in a cell.", "known_error": "These weren't themselves checked against measurements. In 356 oxide cells both constants were a median 2% above those of a method in VASP, whose static constant erred by about 25% against measured oxides. That one was 1.6 to 1.8 times too high for five of nine films with much La or Zr, and only 0.4 to 0.6 of the four highest measured constants, those of Nb₂O₅, SrTa₂O₆, LaLuO₃ and a bismuth borate.", "electronic_dielectric_constant": 3.6, "static_dielectric_constant": 16.2, "mean_born_charges_e": {"Al": 2.92, "La": 4.06, "Nb": 5.27, "O": -2.16}}, "run_times": ["r²SCAN+rVV10 relaxation, perturbation theory with a field and Allen–Feldman sums in our DFT code (99 atoms): 411 s on 16 vCPUs (AMD EPYC)."]}